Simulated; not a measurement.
{"material": "amorphous Si₈₃Sr₁₇ oxynitride with 76% N", "family": "silicate glasses and oxynitrides", "design": {"base": "Si", "second": "Sr", "second_percent": 17, "third": null, "third_percent": 0, "fourth": null, "fourth_percent": 0, "nitrogen": 76}, "nominal_atomic_percent": {"N": 43.33, "O": 13.68, "Si": 35.68, "Sr": 7.31}, "method": "One cell of this glass, which learned potentials quenched from the melt and DFT then relaxed. One cell's values scatter about the glass's. Springs kept the hot anions from pairing. So fast a quench leaves more disorder than a real glass has, and the composition may really crystallise or unmix. VASP then calculated the cells in r²SCAN+rVV10 at one k-point, without spin. A cell counts as relaxed if no force is over 0.15 eV/Å. A learned potential proposes how the ions follow a strain or a field, and directions in which it slides are pinned. That can leave one cell's modulus a fifth too high. The moduli are Voigt's averages, an upper bound. Neighbours are counted within 1.32 times the cation's usual distance to its three nearest anions, and their means are over the cations. The mean bond length averages each kind of bond's median. The formation energy is from the elements' crystals and molecules, whose runs had their own cutoff and k-meshes, with no correction. The electrons' responses are plain r²SCAN's. The spectrum is of independent electrons on a finer mesh, with the empty bands raised by HSE06's shift. Tauc's line is fitted where α is 30,000 to 200,000 per cm, and no gap is given where it ends well below the cells' lowest transitions. The index is at 633 nm, from ε∞ in a finite field, with that spectrum's dispersion.", "check_against_measurements": {"summary": "Against measurements on dense films and bulk glasses of oxides and oxynitrides, this method's mean error, and its root-mean-square error in a change, were: density 1% low and 5% (45 cases); Young's modulus 18% low and 21% (29 cases); index 1% high and 3% (34 cases); dielectric constant κ 3% low and 37% (76 cases); Tauc gap 13% low and 23% (31 cases, and 1 with no value). Over amorphous materials of all sorts, they were 1% high and 2% for 50 bond lengths, and 1% high and 13% for 53 coordination numbers. No formation energy or thermal conductivity was compared.", "properties": {"density": {"bar": "met", "least_change_taken_as_resolved": "12%"}, "Young's modulus": {"bar": "missed, with an error in a change of 21% (23% among films), against a bar of 11% and 64% for predicting no change", "least_change_taken_as_resolved": "26%"}, "refractive index": {"bar": "missed, with an error in a change of 4.1% among films, against a bar of 3.5% and 19% for predicting no change", "least_change_taken_as_resolved": "7%"}, "dielectric constant κ": {"bar": "missed, with an error in a change of 37% (45% among films), against a bar of 15% and 90% for predicting no change", "least_change_taken_as_resolved": "45%"}, "Tauc gap": {"bar": "missed, with an error in a change of 23%, against a bar of 9% and 39% for predicting no change", "least_change_taken_as_resolved": "26%"}, "mean bond length": {"bar": "missed, with an error in a change of 2.7% among films, against a bar of 2% and 22% for predicting no change", "least_change_taken_as_resolved": "4%"}, "mean coordination number": {"bar": "missed, with an error in a change of 13% (15% among films), against a bar of 10% and 69% for predicting no change", "least_change_taken_as_resolved": "17%"}}}, "atoms_in_the_cell": {"N": 44, "O": 13, "Si": 36, "Sr": 7}, "density_g_per_cm3": 3.267, "youngs_modulus_gpa": 153.188, "mean_coordination": 4.512, "mean_bond_length_angstrom": 1.991, "formation_energy_ev_per_atom": -1.578, "static_dielectric_constant": 9.749, "refractive_index": 1.916, "tauc_gap_ev": 4.916, "bulk_modulus_gpa": 111.782, "shear_modulus_gpa": 60.235, "electronic_dielectric_constant": 3.572, "hse06_gap_between_levels_at_gamma_ev": 4.23, "failures": [], "structure_from_the_learned_potential": {"cubic_cell_side_angstrom": 10.773, "positions_angstrom": {"N": [[6.658, 2.603, 4.653], [3.022, 0.239, 7.766], [3.354, 5.323, 3.509], [2.644, 2.959, 7.487], [5.065, 9.097, 7.198], [0.239, 0.714, 1.22], [9.164, 2.291, 10.571], [4.581, 4.294, 5.841], [1.128, 6.157, 5.462], [4.113, 6.919, 9.543], [3.808, 1.416, 0.581], [6.336, 2.465, 1.775], [0.483, 8.955, 5.688], [2.608, 6.994, 1.267], [9.02, 2.219, 2.736], [9.034, 4.879, 3.02], [0.004, 9.88, 8.441], [1.082, 0.381, 4.019], [3.218, 9.934, 5.339], [2.555, 7.959, 3.902], [9.412, 0.186, 6.068], [7.173, 7.628, 6.159], [8.789, 5.737, 6.183], [5.187, 7.053, 1.867], [9.814, 9.879, 3.381], [3.676, 1.742, 5.127], [10.31, 7.227, 7.551], [3.563, 10.462, 2.883], [8.92, 7.312, 4.054], [10.748, 4.231, 7.116], [6.307, 6.083, 4.1], [2.438, 5.341, 7.946], [5.262, 2.05, 7.084], [3.41, 9.47, 0.03], [6.264, 1.844, 9.786], [2.309, 8.14, 7.181], [0.69, 6.355, 2.895], [4.844, 4.269, 8.679], [7.581, 3.497, 8.429], [5.385, 8.657, 4.359], [0.191, 3.759, 1.243], [5.733, 10.588, 0.941], [4.184, 4.775, 0.732], [7.28, 8.718, 2.426]], "O": [[8.334, 9.021, 7.962], [8.351, 0.046, 1.051], [9.504, 7.529, 1.705], [0.786, 3.396, 9.488], [1.055, 9.05, 1.889], [1.734, 7.578, 9.619], [9.268, 4.924, 10.057], [0.746, 3.847, 3.796], [4.399, 6.785, 5.897], [7.076, 0.393, 3.332], [8.41, 0.815, 8.413], [6.54, 5.346, 10.252], [7.895, 6.57, 8.652]], "Si": [[1.524, 5.309, 3.988], [4.654, 5.601, 4.758], [8.484, 7.36, 7.313], [0.522, 8.679, 7.385], [8.883, 8.554, 2.929], [10.514, 10.304, 4.94], [10.275, 3.635, 10.535], [3.472, 9.633, 6.977], [3.801, 9.14, 3.973], [9.78, 6.339, 2.907], [6.056, 7.656, 3.107], [1.668, 7.669, 2.469], [9.329, 10.398, 7.693], [2.707, 6.907, 8.439], [3.502, 1.593, 6.955], [2.793, 0.483, 4.327], [9.443, 1.313, 1.245], [3.716, 4.317, 7.388], [5.524, 1.589, 0.591], [7.96, 2.03, 9.424], [7.794, 6.473, 5.019], [7.828, 5.037, 9.245], [4.825, 5.325, 10.053], [10.107, 3.639, 2.677], [0.442, 10.47, 2.515], [3.985, 10.578, 1.171], [5.524, 8.006, 6.019], [7.043, 10.323, 1.93], [3.053, 7.874, 10.685], [5.165, 2.707, 5.42], [10.507, 5.769, 6.518], [5.862, 2.91, 8.474], [1.713, 7.8, 5.397], [3.874, 6.003, 1.858], [7.226, 2.05, 3.129], [1.32, 3.942, 8.006]], "Sr": [[8.906, 3.049, 6.042], [2.543, 3.091, 1.804], [6.775, 10.739, 5.742], [10.092, 7.864, 10.132], [6.805, 4.848, 1.836], [1.726, 0.624, 9.823], [5.847, 9.009, 9.581]]}}, "structure_relaxed_by_dft": {"cubic_cell_side_angstrom": 10.757, "positions_angstrom": {"N": [[6.655, 2.579, 4.651], [3.0, 0.232, 7.752], [3.35, 5.309, 3.502], [2.644, 2.958, 7.478], [5.039, 9.075, 7.199], [0.253, 0.724, 1.218], [9.165, 2.3, 10.549], [4.589, 4.287, 5.825], [1.135, 6.137, 5.473], [4.105, 6.909, 9.53], [3.792, 1.422, 0.572], [6.321, 2.472, 1.776], [0.489, 8.945, 5.675], [2.579, 6.954, 1.249], [9.006, 2.212, 2.727], [9.028, 4.857, 3.12], [10.757, 9.861, 8.431], [1.077, 0.388, 4.017], [3.222, 9.917, 5.321], [2.556, 7.935, 3.887], [9.399, 0.199, 6.062], [7.143, 7.601, 6.162], [8.779, 5.743, 6.193], [5.143, 7.08, 1.865], [9.8, 9.86, 3.37], [3.672, 1.742, 5.127], [10.295, 7.216, 7.55], [3.554, 10.448, 2.877], [8.895, 7.317, 4.064], [10.732, 4.21, 7.119], [6.295, 6.07, 4.083], [2.438, 5.34, 7.927], [5.254, 2.043, 7.082], [3.391, 9.453, 0.031], [6.26, 1.869, 9.78], [2.303, 8.132, 7.169], [0.686, 6.335, 2.917], [4.845, 4.275, 8.655], [7.583, 3.502, 8.403], [5.385, 8.643, 4.359], [0.158, 3.797, 1.258], [5.717, 10.583, 0.933], [4.209, 4.762, 0.734], [7.264, 8.693, 2.39]], "O": [[8.309, 9.014, 7.928], [8.343, 0.052, 1.028], [9.488, 7.488, 1.712], [0.808, 3.418, 9.499], [1.046, 9.027, 1.883], [1.723, 7.569, 9.595], [9.268, 4.939, 10.033], [0.75, 3.821, 3.804], [4.378, 6.77, 5.88], [7.069, 0.381, 3.316], [8.382, 0.803, 8.411], [6.542, 5.327, 10.237], [7.876, 6.581, 8.653]], "Si": [[1.53, 5.289, 4.004], [4.65, 5.582, 4.737], [8.47, 7.346, 7.298], [0.519, 8.664, 7.373], [8.861, 8.537, 2.919], [10.499, 10.295, 4.929], [10.262, 3.653, 10.523], [3.454, 9.613, 6.96], [3.8, 9.116, 3.956], [9.762, 6.322, 2.945], [6.046, 7.649, 3.1], [1.657, 7.641, 2.461], [9.311, 10.384, 7.687], [2.711, 6.903, 8.418], [3.497, 1.587, 6.954], [2.792, 0.484, 4.321], [9.437, 1.314, 1.236], [3.718, 4.32, 7.362], [5.509, 1.601, 0.589], [7.955, 2.037, 9.406], [7.777, 6.458, 5.021], [7.826, 5.038, 9.215], [4.829, 5.321, 10.032], [10.091, 3.63, 2.7], [0.445, 10.456, 2.51], [3.971, 10.57, 1.165], [5.504, 7.989, 6.02], [7.036, 10.302, 1.904], [3.038, 7.855, 10.669], [5.163, 2.693, 5.421], [10.5, 5.757, 6.532], [5.864, 2.917, 8.456], [1.713, 7.783, 5.38], [3.864, 5.99, 1.85], [7.214, 2.039, 3.121], [1.332, 3.941, 8.001]], "Sr": [[8.935, 3.045, 5.954], [2.515, 3.114, 1.755], [6.77, 10.696, 5.725], [10.086, 7.787, 10.125], [6.832, 4.844, 1.832], [1.707, 0.623, 9.8], [5.826, 9.023, 9.56]]}}, "run_times": ["melt and quench on the learned potential PET-MAD-S 1.6 (with VASP's single points, to correct its pressure), 6 runs (98 to 102 atoms): 6,784 to 7,809 s each on 4 vCPUs (AMD EPYC).", "r²SCAN+rVV10 relaxation in VASP, 6 runs (98 to 102 atoms): 179 to 3,213 s each on 16 vCPUs (AMD EPYC, Intel Xeon).", "r²SCAN response to a field in VASP, 4 runs (98 to 102 atoms): 691 to 1,503 s each on 16 vCPUs (AMD EPYC, Intel Xeon).", "r²SCAN+rVV10 force constants in VASP, 4 runs (98 to 102 atoms): 398 to 763 s each on 16 vCPUs (AMD EPYC).", "r²SCAN+rVV10 elastic constants in VASP, 6 runs (98 to 102 atoms): 616 to 1,076 s each on 16 vCPUs (AMD EPYC, Intel Xeon).", "HSE06 levels in VASP, 4 runs (98 to 102 atoms): 92 to 178 s each on 16 vCPUs (AMD EPYC, Intel Xeon).", "r²SCAN optical spectrum in VASP, 4 runs (98 to 102 atoms): 525 to 681 s each on 16 vCPUs (AMD EPYC)."]}